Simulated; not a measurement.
{"formula": "ScMgSb", "space_group": "P4/nmm", "property": "Bader charges", "method": {"name": "r²SCAN, with Bader's analysis of the density", "program": "our DFT code", "known_error": "In our tests on over 100 crystals, our DFT code's and VASP's mean charges of an element differed by 0.01 e in the median, and by about 0.3 e at most, in perchlorates, where our DFT code's match a calculation with all the electrons."}, "notes": ["A Bader charge is not an oxidation state: in a salt it's usually smaller, and in an alloy it also counts how the atoms share the space.", "Our own script averages the atoms' charges, and gives any maximum of the density on a bond between two like atoms of a non-metal or metalloid to those atoms.", "Electrons between the atoms, as in an electride, count as an atom's unless the density has a maximum there.", "The values leave out spin–orbit coupling.", "The remaining notes are on the crystal's structure and ground state.", "r²SCAN can give a metal moments that are too large, or that the real one lacks, and can choose the wrong order."], "caution": "The crystal's structure or ground state is in some doubt; see the notes after the results.", "structure": {"origin_choice": 2, "cell": {"a": 4.463, "c": 7.215}, "sites": [["Sc", "2a", 0.75, 0.25, 0], ["Mg", "2c", 0.25, 0.25, 0.3257], ["Sb", "2c", 0.25, 0.25, 0.724]], "relaxed_in": "r²SCAN", "starting_structure": "a calculated one from the Alexandria database"}, "values": {"mean_charges_e": {"Sc": 1.21, "Mg": 1.16, "Sb": -2.36}, "mean_basin_volumes_Å3": {"Sc": 13.8, "Mg": 10.8, "Sb": 47.3}}, "ground_state": {"method": "r²SCAN", "program": "our DFT code", "energy_above_hull_meV_per_atom": 92, "magnetic_order": "ferromagnetic", "kind_of_order_is_decided_in_this_method": false}, "notes_on_the_results": {"notes": ["The remaining notes are on the crystal's structure and ground state.", "The magnetic order is undecided, since the lowest states are too close to rank with confidence."]}, "run_times": {"this_property": ["Our DFT code, r²SCAN single point with Bader charges (6 atoms, 800 k-points, spin-polarised): 56 s on 4 vCPUs (AMD EPYC)."]}}